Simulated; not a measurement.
{"formula": "Y8P3NSe3", "space_group": "R-3m", "property": "orbital make-up of the electronic states", "method": {"name": "r²SCAN, with Löwdin's projections of the states", "program": "our DFT code", "known_error": "In our tests on 61 crystals, our DFT code and VASP agreed within 0.05 eV on a centre and 1 point on a share nine times in ten, but another choice of orbitals often changes a share by 10 to 60% of itself, and typically moves a centre by 0.1 eV, or by 0.3 for an early metal's d and 0.7 for a metal's p."}, "notes": ["Our DFT code projects the states on free atoms' orbitals, made orthogonal by Löwdin's method, and our own script averages over energy, so counts and shares are approximate.", "A shell's centre is the mean energy of the middle 80% of its filled states, over all its element's atoms, and its marks are the means around their 10% and 90% points. Its count includes its share of the bonds, so a formally empty shell has one too.", "What a shell has below the lowest energy that is counted, as in the 2s bands of N, O and F, is left out, so its count can be short.", "Energies are from the Fermi level, and states are counted down to −12 eV. A shell may have gaps between its marks, so its centre is a mean and needn't be a level. Weight in a distant band can pull a mark far out, and the centre too.", "Densities of states are of both spins, and are converged to about 5%, except beside narrow peaks and in dips. Those at the Fermi level are averaged over about 0.1 eV, so beside a steep edge they take in its tail.", "The rest of the states lies in shells that aren't named, such as most elements' outer s, or in no orbital, as between the atoms. Most metals' empty p shells aren't projected on, so their neighbours' counts and shares take in part of that weight.", "The d shell of Y is wide enough to take in part of the neighbours' states, so its weight in the filled states and at the Fermi level can be too high.", "These states are calculated without spin–orbit coupling, which would split Se 4p."], "structure": {"cell": {"a": 7.884, "c": 19.813}, "sites": [["Y", "6c", 0, 0, 0.2429], ["Y", "18h", 0.1545, 0.8455, 0.5716], ["P", "9d", 0.5, 0, 0.5], ["N", "3b", 0, 0, 0.5], ["Se", "9e", 0.5, 0, 0]], "relaxed_in": "r²SCAN", "starting_structure": "a calculated one from the Alexandria database"}, "values": {"filled_shells": {"Y 4d": {"electrons_per_atom": 1.9, "centre_eV": -2.94, "lower_mark_eV": -6.8, "upper_mark_eV": -0.2}, "P 3p": {"electrons_per_atom": 3.9, "centre_eV": -3.31, "lower_mark_eV": -4.5, "upper_mark_eV": -2.6}, "N 2p": {"electrons_per_atom": 4.2, "centre_eV": -3.69, "lower_mark_eV": -4.3, "upper_mark_eV": -3.3}, "Se 4p": {"electrons_per_atom": 4.6, "centre_eV": -4.72, "lower_mark_eV": -5.7, "upper_mark_eV": -3.4}}, "states_at_the_fermi_level_per_eV_per_atom": 0.5, "mean_states_per_eV_per_atom_in_ranges_from_the_fermi_level": {"−1.5 to 0 eV": 0.27, "−0.3 to 0 eV": 0.53, "0 to 0.3 eV": 0.39, "0 to 1.5 eV": 0.42}, "shares_at_the_fermi_level_percent": {"Y 4d": 84, "P 3p": 3, "Se 4p": 3, "N 2p": 1, "the rest": 8}, "states_at_the_fermi_level_per_eV_per_atom_of_its_element": {"Y 4d": 0.79, "P 3p": 0.088, "N 2p": 0.04, "Se 4p": 0.081}}, "ground_state": {"method": "r²SCAN", "program": "our DFT code", "energy_above_hull_meV_per_atom": 103, "magnetic_order": "none"}, "notes_on_the_results": {"notes": ["Within 1.5 eV of the Fermi level the density of states, per eV and atom and averaged over about 0.1 eV, is highest (0.66) at +1.10 eV. Unaveraged, it is under 0.002, as in a gap or a very light band, from about −2.03 to −1.33 eV."]}, "run_times": {"this_property": ["Our DFT code, r²SCAN single point with density of states (15 atoms, 6×6×6 k-mesh, 10×10×10 k-mesh for the density of states): 24 s on 16 vCPUs (AMD EPYC)."]}}